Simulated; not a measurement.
{"formula": "OsSe2Br12", "space_group": "C2/m", "property": "Bader charges", "method": {"name": "r²SCAN+rVV10, with Bader's analysis of the density", "program": "our DFT code", "known_error": "In our tests on over 100 crystals, our DFT code's and VASP's mean charges of an element differed by 0.01 e in the median, and by about 0.3 e at most, in perchlorates, where our DFT code's match a calculation with all the electrons."}, "notes": ["Sites are numbered by element in the order of the structure's list, and are given only where an element's atoms differ by 0.05 e or more.", "A Bader charge is not an oxidation state: in a salt it's usually smaller, and in an alloy it also counts how the atoms share the space.", "Our own script averages the atoms' charges, and gives any maximum of the density on a bond between two like atoms of a non-metal or metalloid to those atoms.", "The values leave out spin–orbit coupling.", "The remaining notes are on the crystal's structure and ground state.", "Without a U, the gap in r²SCAN+rVV10 of a compound with moments on an open d shell can be several times too narrow.", "The magnetic orders were compared without spin–orbit coupling, which is strong on Os, and can change which is lowest.", "r²SCAN+rVV10 can choose the wrong magnetic order, or give one to a crystal that really has none."], "structure": {"cell": {"a": 14.012, "b": 11.118, "c": 6.427, "beta": 114.08}, "sites": [["Os", "2a", 0, 0, 0], ["Se", "4i", 0.2837, 0, 0.2804], ["Br", "4i", 0.1213, 0, 0.8074], ["Br", "4i", 0.3597, 0, 0.6851], ["Br", "8j", 0.1095, 0.1572, 0.2643], ["Br", "8j", 0.1246, 0.3373, 0.7915]], "relaxed_in": "r²SCAN+rVV10", "starting_structure": "a calculated one from the Materials Project"}, "values": {"mean_charges_e": {"Os": 1.13, "Se": 0.84, "Br": -0.23}, "charges_of_unlike_sites_e": {"Br1": -0.31, "Br2": -0.16, "Br3": -0.32, "Br4": -0.15}, "mean_basin_volumes_Å3": {"Os": 15.1, "Se": 16.9, "Br": 34.0}}, "ground_state": {"method": "r²SCAN+rVV10", "program": "our DFT code", "energy_above_hull_meV_per_atom": 2, "magnetic_order": "antiferromagnetic"}, "run_times": {"this_property": ["Our DFT code, r²SCAN+rVV10 single point with Bader charges (30 atoms, 48 k-points, spin-polarised): 65 s on 16 vCPUs (AMD EPYC)."]}}